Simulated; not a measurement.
{"formula": "ErPt3", "space_group": "Pm-3m", "property": "relaxed structure and ground state", "method": {"name": "LDA", "program": "our DFT code", "in_general": "The crystal is relaxed with density functional theory in our DFT code, a plane-wave PAW code, using LDA, the local density approximation, with spin. DFT starts from a learned potential's guess (PET-MAD or PET-OMat) where that lies near the starting structure, and from the starting structure too where the guess goes far. A few collinear magnetic orders are tried wherever a moment survives, and the relaxation keeps the starting symmetry unless such an order lowers it. All this is at 0 K, for perfectly ordered crystals, without zero-point energy, spin–orbit coupling, a Hubbard U or long-range dispersion forces.", "caveats": ["Holding 4f in the core can leave false steps in formation energy against La and Lu, which keep it in the valence. We haven't measured them in LDA. A frozen 4f shell overstates the lanthanides' contraction. In our r²SCAN tests against measured cells, insulators' volumes were typically 2% too large with Pr or Nd and 1 to 2% too small with Dy to Tm, against 0.5% too large with Y, La or Lu.", "Its PAW files were made for PBE, and in tests two programs' LDA formation energies typically differed by 0.01 eV per atom, and by 0.02 in oxides.", "Our PAW files hold the 4f electrons of Er in the core, as those of a trivalent ion, so its 4f moments and levels are left out unless a method treats that shell by name."]}, "notes": ["Er is calculated as trivalent, with its 4f electrons held in the core, so their moment and levels are left out. Its PAW file is pslibrary's, regenerated by Quantum ESPRESSO 7.5's atomic code with an added f projector that was set by agreement with VASP.", "Holding 4f in the core can leave false steps in formation energy against La and Lu, which keep it in the valence. We haven't measured them in LDA. A frozen 4f shell overstates the lanthanides' contraction. In our r²SCAN tests against measured cells, insulators' volumes were typically 2% too large with Pr or Nd and 1 to 2% too small with Dy to Tm, against 0.5% too large with Y, La or Lu."], "structure": {"cell": {"a": 4.006}, "sites": [["Er", "1a", 0, 0, 0], ["Pt", "3c", 0, 0.5, 0.5]], "relaxed_in": "LDA", "starting_structure": "a measured one from the Crystallography Open Database", "before_relaxation": {"space_group": "Pm-3m", "cell": {"a": 4.052}, "sites": [["Er", "1a", 0, 0, 0], ["Pt", "3c", 0, 0.5, 0.5]]}}, "values": {"volume_Å3_per_atom": 16.07, "density_g_per_cm3": 19.44, "formation_energy_eV_per_atom": -1.104, "band_gap_eV": 0.0, "magnetic_order_without_4f_moments": "none"}, "measured": ["Measured at an unlisted temperature: a = 4.052 Å (Erdmann and Keller, Journal of Solid State Chemistry 7, 40, 1973; COD 1524324). The relaxed volume is 3.4% smaller."], "notes_on_the_results": {"notes": ["Relaxed ErPt₃: space group Pm-3m, 4 atoms in the primitive cell, 16.07 Å³ per atom, 19.44 g/cm³", "Neighbours: Er has 12 Pt at 2.83 Å [cuboctahedron]. Pt has 4 Er at 2.83 Å and 8 Pt at 2.83 Å [cuboctahedron].", "Formation energy: −1.104 eV per atom, from hcp Er (space group P6_3/mmc) and fcc Pt (space group Fm-3m).", "Magnetism: no moments. No lower state came from starting with parallel spins. Er's 4f moment is left out, since its 4f electrons are held in the core.", "Band gap (LDA): none, so it is a metal. The density of states at the Fermi level, averaged over about 0.1 eV, is 0.72 per eV per atom."]}, "run_times": {"this_calculation": ["The learned potential PET-OMat, first guess at the structure, which DFT may not use (4 atoms): 12 s on 4 vCPUs (Intel Xeon).", "Our DFT code, LDA single point, 4 runs (4 atoms): from 1 s (500 k-points, light settings) to 4 s (500 k-points, spin-polarised, light settings) on 4 vCPUs (AMD EPYC), summing to 8 s.", "Our DFT code, LDA relaxation, 2 runs (4 atoms): 5 s (9×9×9 k-mesh, 5 steps) and 10 s (3,456 k-points, 4 steps) on 4 vCPUs (AMD EPYC).", "Our DFT code, LDA single point with band energies (4 atoms, 686 k-points, bands at 140 k-points): 3 s on 4 vCPUs (AMD EPYC).", "Together these used 2.5 vCPU-minutes."]}}